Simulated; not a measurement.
{"formula": "BaSrMgWO6", "space_group": "F-43m", "property": "Bader charges", "method": {"name": "r²SCAN, with Bader's analysis of the density", "program": "our DFT code", "known_error": "In our tests on over 100 crystals, our DFT code's and VASP's mean charges of an element differed by 0.01 e in the median, and by about 0.3 e at most, in perchlorates, where our DFT code's match a calculation with all the electrons."}, "notes": ["A Bader charge is not an oxidation state: in a salt it's usually smaller, and in an alloy it also counts how the atoms share the space.", "Our own script averages the atoms' charges, and gives any maximum of the density on a bond between two like atoms of a non-metal or metalloid to those atoms.", "The values leave out spin–orbit coupling.", "The remaining notes are on the crystal's structure and ground state.", "In a wide-gap oxide of Ti, V, Nb, Ta, Mo or W, the gap in r²SCAN is typically 0 to 15% below the measured edge of absorption, by our tests."], "structure": {"cell": {"a": 8.017}, "sites": [["Ba", "4a", 0, 0, 0], ["Sr", "4b", 0.5, 0.5, 0.5], ["Mg", "4c", 0.25, 0.25, 0.25], ["W", "4d", 0.75, 0.75, 0.75], ["O", "24g", 0.5101, 0.25, 0.25]], "relaxed_in": "r²SCAN", "starting_structure": "a calculated one from the Materials Project"}, "values": {"mean_charges_e": {"Ba": 1.59, "Sr": 1.66, "Mg": 1.77, "W": 3.11, "O": -1.35}, "mean_basin_volumes_Å3": {"Ba": 20.5, "Sr": 16.5, "Mg": 4.5, "W": 8.4, "O": 13.2}}, "ground_state": {"method": "r²SCAN", "program": "our DFT code", "energy_above_hull_meV_per_atom": 11, "magnetic_order": "none"}, "run_times": {"this_property": ["Our DFT code, r²SCAN single point with Bader charges (10 atoms, 7×7×7 k-mesh): 10 s on 4 vCPUs (AMD EPYC)."]}}